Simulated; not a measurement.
{"formula": "Ca2ZrO4", "space_group": "Pbam", "property": "vacancy", "of": {"defect": "Zr vacancy", "charge": 0}, "method": {"name": "r²SCAN supercell, relaxed in a fixed cell", "program": "dft", "known_error": "In 25 pure metals the vacancy's energy was 0.3 eV from the measured one on average and up to 1.1 eV off, and five vacancies other than O's in compounds with a gap were 0.2 to 1.1 eV too low; no alloy or metallic compound was checked, and of magnetic compounds only two oxides, whose O vacancies were 0.3 and 0.9 eV too high."}, "notes": ["It is in a supercell of 84 atoms that repeats every 11.4 Å.", "In the compound the chemical potential of Zr is at most its element's, and wherever it is lower, the vacancy costs less by as much.", "Only the neutral defect was calculated, though in a crystal with a gap a charged one may cost less.", "The remaining notes are on the crystal's structure and ground state.", "The gap in r²SCAN is typically 20 to 30% too narrow, by our tests."], "caution": "Some of these results are doubtful; see the notes after them.", "structure": {"cell": {"a": 5.716, "b": 9.854, "c": 3.289}, "sites": [["Ca", "4g", 0.0667, 0.3197, 0], ["Zr", "2b", 0, 0, 0.5], ["O", "4g", 0.2293, 0.0439, 0], ["O", "4h", 0.1389, 0.8055, 0.5]], "relaxed_in": "r²SCAN", "starting_structure": "a calculated one from the Open Quantum Materials Database"}, "values": {"formation_energy_with_its_atom_put_in_its_element_eV": 16.08, "the_same_with_no_atom_moved_eV": 17.54, "element_as": "ω-Zr (space group P6/mmm, lower in r²SCAN than its usual form)", "change_of_net_moment_muB": 2.0}, "ground_state": {"method": "r²SCAN", "program": "dft", "energy_above_hull_meV_per_atom": 0, "magnetic_order": "none"}, "notes_on_the_results": {"notes": ["Those differ slightly, which adds to the error of any difference between the runs, and can by itself fail a check.", "Relaxing moves the nearest atoms: 6 O by between 0.82 Å inwards and 0.43 Å outwards. That counts only the distance from the site, and the whole move is up to 1.53 Å. The distances that shorten by 0.4 Å or more, to under 3.6 Å, are 1 O–O from 2.91 to 1.37 Å, 1 O–Zr from 3.89 to 3.15 Å, 1 Ca–O from 4.73 to 3.42 Å, 1 O–O from 4.15 to 3.35 Å and 1 O–O from 4.24 to 3.52 Å.", "The crystal's gap in r²SCAN is 4.37 eV, and the vacancy leaves 2.0 empty states in it, about 1.2 eV above the valence band. Its filled levels lie up to about 0.3 eV above the valence band.", "Many real oxides, nitrides and halides trap a hole on one or two anions beside a cation's vacancy, and a functional without exact exchange tends to spread it. So such a vacancy's empty levels may lie much deeper in the gap, and nothing here shows that it is a shallow acceptor.", "A learned potential (PET-OMat) gave DFT its first guess. It also pushed the atoms around this vacancy to look for other minima, and the lowest that it reached in that way led DFT to the form that counts. Such a search can miss a still lower one. Eight further starting structures for DFT had a new bond or two between the vacancy's anions, or one anion moved into the empty site. Those gave no clearly lower form. Also relaxed: the same site from a starting structure with bonded anions, 0.03 eV higher (its largest move is O's 1.63 Å, its shortest new contact is O–O at 1.35 Å and its highest filled level lies about 0.4 eV above the valence band); the same site from a starting structure with bonded anions, 0.03 eV higher (its largest move is O's 1.96 Å, its shortest new contact is O–O at 1.46 Å and its highest filled level lies about 0.4 eV above the valence band); the same site from a starting structure with an anion in the empty site, 0.42 eV higher (its largest move is O's 1.49 Å, its shortest new contact is O–O at 1.47 Å and its highest filled level lies about 0.3 eV above the valence band); the same site from its first guess, 0.49 eV higher; the same site from a starting structure with bonded anions, 0.69 eV higher; the same site from a starting structure with bonded anions, 0.76 eV higher; the same site from a starting structure with bonded anions, 1.61 eV higher; the same site from a starting structure with bonded anions, 2.95 eV higher.", "The remaining notes are on the crystal's structure and ground state.", "Learned potentials relaxed some other structures of this formula and put them higher, and DFT didn't calculate them, so one may still be lower."]}, "run_times": {"this_property": ["The learned potential PET-OMat, relaxations of a supercell with a vacancy (83 atoms, 1 defect position): 55 s on 16 vCPUs (Intel Xeon).", "r²SCAN relaxation in a fixed cell, 16 runs (4 k-points): from 21 s (83 atoms, 5 steps) to 1.8 min (83 atoms, spin-polarised, 16 steps) on 16 vCPUs (AMD EPYC), summing to 14 min.", "r²SCAN single point, 25 runs (83 atoms): from 21 s (4 k-points, spin-polarised) to 1.7 min (16 k-points, spin-polarised) on 16 vCPUs (AMD EPYC), summing to 16 min.", "r²SCAN single point, 2 runs (14 atoms): 6 s (24 k-points) and 11 s (96 k-points) on 4 vCPUs (AMD EPYC).", "r²SCAN single point (83 atoms, 4 k-points, spin-polarised): 1.7 min on 16 vCPUs (AMD EPYC).", "Together these used 8.6 vCPU-hours.", "Its runs, timed or not, include those on the perfect crystal, but not any shared ones behind its element's energy."]}}